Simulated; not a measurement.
{"formula": "Cs2PbBr6", "space_group": "Fm-3m", "property": "electric field gradients and quadrupole couplings", "method": {"name": "r²SCAN+rVV10", "program": "dft", "known_error": "In our tests on 74 crystals, 83 quadrupole couplings of various elements lay typically 10% from the measured ones, and within 25% four times in five, though small ones can be far off."}, "notes": ["The gradients are for atoms at rest. Vzz is the tensor's principal value of largest size. A coupling is the size of eQVzz/h, for the isotope's tabulated quadrupole moment Q (Stone, IAEA, INDC(NDS)-0833, 2021).", "Spin–orbit coupling is left out, which can move the gradients at and beside Pb. In our tests it moved some heavy elements' by next to nothing, and Bi's in Bi₂Se₃ by over half."], "caution": "The crystal's structure or ground state is in some doubt; see the notes after the results.", "structure": {"cell": {"a": 10.86}, "sites": [["Cs", "8c", 0.25, 0.25, 0.25], ["Pb", "4a", 0, 0, 0], ["Br", "24e", 0.2499, 0, 0]], "relaxed_in": "r²SCAN+rVV10", "starting_structure": "a calculated one from the Materials Project"}, "values": {"sites": {"Cs": {"Vzz_1e21_V_per_m2": 0.0}, "Pb": {"Vzz_1e21_V_per_m2": 0.0}, "Br": {"Vzz_1e21_V_per_m2": 38.3, "asymmetry": 0.0, "Vzz_axis": "along ⟨100⟩ (towards a neighbouring Pb)", "isotope": "79Br", "quadrupole_coupling_size_MHz": 286, "highest_NQR_line_MHz": 143}}}, "ground_state": {"method": "r²SCAN+rVV10", "program": "dft", "energy_above_hull_meV_per_atom": 2, "magnetic_order": "none"}, "notes_on_the_results": {"notes": ["Among the atoms of Br, Vzz lies along 3 different directions.", "By Löwdin's projections, Br's p orbital along the axis of Vzz holds 1.55 electrons, and the two across it 1.88 each on average. These counts move charge from anions to cations, so they compare only between sites with like neighbours, and to about 0.03 electron. In our tests such counts followed large changes of a gradient, but not always those of about 10%.", "The remaining notes are on the crystal's structure and ground state.", "In r²SCAN+rVV10, a gap as narrow as this crystal's is often half the real one, or less."]}, "run_times": {"this_property": ["r²SCAN+rVV10 single point with electric field gradients (9 atoms, 5×5×5 k-mesh): 18 s on 4 vCPUs (Intel Xeon).", "r²SCAN+rVV10 single point (9 atoms, 5×5×5 k-mesh): 21 s on 4 vCPUs (Intel Xeon).", "Together these used 2.6 vCPU-minutes."]}}